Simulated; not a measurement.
{"formula": "SrHgRe2O8", "space_group": "C2/m", "property": "electric field gradients and quadrupole couplings", "method": {"name": "r²SCAN+rVV10", "program": "dft", "known_error": "These runs use's own PAW data, which differ from the ground state's."}, "notes": ["The gradients are for atoms at rest. Vzz is the tensor's principal value of largest size. A coupling is the size of eQVzz/h, for the isotope's tabulated quadrupole moment Q (Stone, IAEA, INDC(NDS)-0833, 2021). A site's number counts its element's sites in the structure's order.", "Spin–orbit coupling is left out, which can move the gradients at and beside Hg and Re. In our tests it moved some heavy elements' by next to nothing, and Bi's in Bi₂Se₃ by over half.", "We haven't compared a gradient at Hg with measurement, so the known error doesn't cover it.", "The remaining notes are on the crystal's structure and ground state.", "The gap in r²SCAN+rVV10 is typically 20 to 30% too narrow, by our tests."], "caution": "The crystal's structure or ground state is in some doubt; see the notes after the results.", "structure": {"cell": {"a": 11.269, "b": 6.518, "c": 7.187, "beta": 89.65}, "sites": [["Sr", "2a", 0, 0, 0], ["Hg", "2c", 0, 0, 0.5], ["Re", "4i", 0.3344, 0, 0.7417], ["O", "4i", 0.1889, 0, 0.8214], ["O", "4i", 0.336, 0, 0.504], ["O", "8j", 0.0938, 0.283, 0.1769]], "relaxed_in": "r²SCAN+rVV10", "starting_structure": "a calculated one from the Alexandria database"}, "values": {"sites": {"Sr": {"Vzz_1e21_V_per_m2": 3.52, "asymmetry": 0.02, "isotope": "87Sr", "quadrupole_coupling_size_MHz": 26.0, "highest_NQR_line_MHz": 4.33}, "Hg": {"Vzz_1e21_V_per_m2": 1.42, "asymmetry": 0.15, "Vzz_axis": "along c", "isotope": "201Hg", "quadrupole_coupling_size_MHz": 13.3, "highest_NQR_line_MHz": 6.68}, "Re": {"Vzz_1e21_V_per_m2": -1.04, "asymmetry": 0.26, "isotope": "187Re", "quadrupole_coupling_size_MHz": 48.9, "highest_NQR_line_MHz": 14.5}, "O1": {"Vzz_1e21_V_per_m2": 2.95, "asymmetry": 0.32, "isotope": "17O", "quadrupole_coupling_size_MHz": 1.83, "highest_NQR_line_MHz": 0.537}, "O2": {"Vzz_1e21_V_per_m2": 1.35, "asymmetry": 0.02, "isotope": "17O", "quadrupole_coupling_size_MHz": 0.836, "highest_NQR_line_MHz": 0.251}, "O3": {"Vzz_1e21_V_per_m2": 2.94, "asymmetry": 0.32, "isotope": "17O", "quadrupole_coupling_size_MHz": 1.82, "highest_NQR_line_MHz": 0.536}}}, "ground_state": {"method": "r²SCAN+rVV10", "program": "dft", "energy_above_hull_meV_per_atom": 93, "magnetic_order": "none"}, "notes_on_the_results": {"notes": ["The remaining notes are on the crystal's structure and ground state.", "The crystal's structure is within 0.1 Å of space group P-3m1.", "The crystal's strongest bonds, judged by their lengths, formed layers before its relaxation, and now form a three-dimensional network."]}, "run_times": {"this_property": ["r²SCAN+rVV10 single point with electric field gradients (12 atoms, 144 k-points): 29 s on 4 vCPUs (Intel Xeon)."]}}